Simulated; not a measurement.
{"formula": "Ca6RhAg2", "space_group": "P-62m", "property": "optical response and colour of a metal", "method": {"name": "r²SCAN", "program": "dft", "known_error": "In our tests on 21 metals, its reflectance near 633 nm missed the measured one by 4 percentage points in the median, but by 19 to 28 in copper, TiN and AuAl₂, and in an earlier test by 38 in VN."}, "notes": ["The spectrum is that of independent particles, without local fields or spin–orbit coupling. The free electrons' damping isn't calculated, but taken as 0.1 eV. The transitions between bands are smeared by 0.1 eV, and their lifetimes, which would smooth peaks and dips, are left out.", "A reflectance is a flat surface's at normal incidence, and the colour is that of its mirror reflection in daylight. They and ε are means over polarisations. The film is free-standing and has that mean ε, and the sunlight is AM1.5G. The sphere is far smaller than the wavelength, and a value for a range is a mean over photon energy.", "r²SCAN puts the filled d bands of Ag too high, so any transitions from them begin too low, in a true metal by some tenths of an eV.", "The lowest plasmon is taken as the first energy at which ε₁ rises through zero with an ε₂ under 2, or under 5 if that zero is sharp. The strongest peak of energy loss can lie far higher. Over 8 eV ε₁ often grazes zero, so the plasmon can be many eV wide, and another zero could have counted. Its energy hasn't been tested against measurement."], "values": {"unscreened_plasma_energy_of_free_electrons_eV": 2.71, "least_unscreened_plasma_energy_over_polarisations_eV": 2.66, "polarisation_of_plasmon_and_onset": "none, as they are those of the mean ε", "lowest_plasmon_eV": 9.54, "interband_onset_eV": null, "reflectance_percent": {"450 nm": 55, "550 nm": 61, "633 nm": 63, "650 nm": 63}, "permittivity_at_633_nm": {"ε1": -7.8, "ε2": 10}, "interband_ε2": {"0.5 eV": 72, "0.75 eV": 56, "1 eV": 38, "1.25 eV": 23, "1.5 eV": 17, "2 eV": 10, "3 eV": 4.9, "5 eV": 2.6}, "plasmonic_quality_−ε1/ε2_at_633_nm": 0.75, "colour_CIELAB": {"L*": 82, "a*": -1, "b*": 6, "C*": 6}, "sunlight_absorbed_by_an_opaque_piece_percent": 35, "daylight_through_a_10_nm_film_percent": 43, "width_of_hyperbolic_range_eV": 0.0, "absorption_of_a_small_sphere_in_water_um2_per_um3": {"400 to 700 nm": 39, "700 to 1350 nm": 5.8}, "mean_interband_ε2_from_800_to_2500_nm": 39}, "structure": {"cell": {"a": 8.253, "c": 4.335}, "sites": [["Ca", "3f", 0.4025, 0, 0], ["Ca", "3g", 0.7576, 0, 0.5], ["Rh", "1a", 0, 0, 0], ["Ag", "2d", "1/3", "2/3", 0.5]], "relaxed_in": "r²SCAN", "starting_structure": "a guess, made by putting other elements into another crystal's structure, and relaxing or resizing it with learned potentials"}, "ground_state": {"method": "r²SCAN", "program": "dft", "energy_above_hull_meV_per_atom": 0, "magnetic_order": "none"}, "notes_on_the_results": {"notes": ["The free electrons' plasma energy is 2.71 eV (2.7 across c and 2.8 along c). The mean ε₁ first rises through zero at 4.84 eV, but with an ε₂ of 2.4 that is too damped to count as a plasmon. With such a loss a zero counts only if its width is under a fifth of its energy, and this one's width is 2.45 eV. The lowest zero that is sharp, or has little loss, is the plasmon at 9.54 eV.", "Up to 8 eV, the mean ε₂ of the transitions between bands has a local peak of 3.2 at 5.4 eV. It is already over 1 at 0.3 eV, the lowest energy that is looked at, so no onset is given. A clear window, in which it stays under 1 just above the plasmon, is looked for only where the plasmon lies under 5 eV.", "At 633 nm, depending on the polarisation, it reflects 63% across c and 61% along c, a contrast of 2 points.", "Between 0.5 and 5 eV, a small sphere of it in water absorbs with its most prominent peak at 3.92 eV, where its cross-section for each volume is 126 μm² per μm³ and ε is −2.3 + 2.7i. The sphere's plasmon needs ε₁ near −3.5 and a small ε₂.", "From 5.82 eV to 6.11 eV, ε₁ is negative for one polarisation and positive for another, and that is the widest of several such stretches. But to count as hyperbolic it has to be larger in size than ε₂ in both, and no such range is 0.05 eV wide. Within that stretch it comes nearest at 5.89 eV, where ε is −0.26 + 2.7i across c and 0.29 + 2.8i along c."]}, "run_times": {"this_property": ["r²SCAN single point with independent-particle optics (9 atoms, 270 k-points, 164 bands, k·p interpolation between the k-points): 1.9 min on 4 vCPUs (AMD EPYC)."]}}